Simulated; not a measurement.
{"formula": "UBr2F2", "space_group": "C2/m", "property": "effective masses", "method": {"name": "r²SCAN+rVV10 without spin–orbit coupling or phonons, as the bare bands' conductivity masses, averaged over each edge's carriers at 300 K", "program": "The DFT code and BoltzTraP2 26.3.1"}, "notes": ["The layers lie in the ab plane.", "A carrier's mass is the harmonic mean over directions.", "The distance to the next band is the least at one k-point, among the states within 0.1 eV of the edge.", "A density-of-states mass is that of one band with both spins which would hold as many carriers.", "The moments are held in their order, which a real crystal may have lost at 300 K. Another order, even of nearly the same energy, can halve or double a heavy mass.", "Values are capped at 50 mₑ. A heavier mass is only rough, and the interpolation's noise can make it far too light.", "In reality an actinide's 5f bands are much changed by spin–orbit coupling and by correlation, which are left out, so the figures for any edge that is made of them are only a rough guide.", "Coordinates of k are in the reciprocal axes of the conventional cell.", "The remaining notes are on the crystal's structure and ground state.", "A partly filled 5f shell has several states in r²SCAN, and a calculation can end in one that is up to 0.1 eV per atom above the lowest, with another gap and another ranking of the magnetic orders.", "The ground state's moments on uranium are the spins alone, without the orbital moments that spin–orbit coupling brings. The real moments on uranium, and their order, may be quite different, or they may vanish.", "r²SCAN puts the filled 5f levels of uranium too high and the empty ones too low, so the real gap may be much wider than r²SCAN's, as it was by 1.5 to 2 eV in our tests of three dioxides.", "With spin–orbit coupling a gap in r²SCAN+rVV10 is usually too narrow, so it needn't be nearer the real one than the gap without.", "r²SCAN+rVV10 can choose the wrong magnetic order, or give one to a crystal that really has none."], "caution": "Some of these results are doubtful; see the notes after them.", "values": {"electron_mass_mₑ": 15, "electron_masses_by_direction_mₑ": {"at 7° from [10−1]": 10, "along b": 17, "at 15° from [101]": 24}, "electron_mass_within_layers_mₑ": 15, "electron_density_of_states_mass_mₑ": 6.5, "effective_density_of_conduction_states_at_300_K_per_cm3": 4.2e+20, "conduction_bottom_at": "Γ", "distance_to_the_next_conduction_band_of_its_spin_eV": 0.07, "distance_to_the_conduction_bottom_of_the_other_spin_eV": 0.88, "hole_mass_mₑ": 28, "hole_masses_by_direction_mₑ": {"along b": 14, "at 2° from a": 44, "at 2° from the normal to the ab plane": "over 50"}, "hole_mass_within_layers_mₑ": 21, "hole_density_of_states_mass_mₑ": 11, "effective_density_of_valence_states_at_300_K_per_cm3": 9.7e+20, "valence_top_at": "near k = (0, 0.44, 0)", "distance_to_the_next_valence_band_of_its_spin_eV": 0.01, "distance_to_the_valence_top_of_the_other_spin_eV": 1.22}, "structure": {"cell": {"a": 10.444, "b": 7.148, "c": 7.014, "beta": 90.38}, "sites": [["U", "4i", 0.2053, 0, 0.427], ["Br", "4i", 0.0499, 0, 0.7552], ["Br", "4i", 0.3363, 0, 0.1023], ["F", "8j", 0.1608, 0.3076, 0.3986]], "relaxed_in": "r²SCAN+rVV10", "starting_structure": "a calculated one, made by putting other elements into a structure from the Materials Project or the Crystallography Open Database and relaxing it with the learned potential PET-OMat"}, "ground_state": {"method": "r²SCAN+rVV10", "program": "dft", "energy_above_hull_meV_per_atom": 55, "magnetic_order": "ferromagnetic", "kind_of_order_is_decided_in_this_method": false}, "notes_on_the_results": {"notes": ["Holes, whose edge lies at a point near k = (0, 0.44, 0): 13.6 mₑ along b, 44.0 at 2° from a and 83 at 2° from the normal to the ab plane, with a harmonic mean of 27.7. Within the layers the mass runs from 13.6 mₑ along b to 44.0 along a, with a harmonic mean of 20.8. Their density-of-states mass, that of one band with both spins which would hold as many carriers as all their valleys do, is 11.4 mₑ. At the edge's own wavevector, the next band of its spin lies 0.17 eV lower. Among the states within 0.1 eV of the edge, that vertical distance falls to about 0.01 eV. The other spin's edge lies about 1.22 eV lower.", "HSE06 puts the valence top at zone-boundary point k = (1, 0, 0), so the holes' masses may differ from these.", "The gap of these bands, 0.94 eV, is well under HSE06's, 3.08, so their edges may be other states than the real ones, or have other shapes.", "The remaining notes are on the crystal's structure and ground state.", "The crystal's relaxation moved far from the starting structure.", "The magnetic order is undecided, since the lowest states are too close to rank with confidence."], "on_the_method": {"known_error": "We have no test on magnets or on bands as narrow as its electrons' and holes', whose masses depend strongly on the functional, and whose real carriers often hop as small polarons."}}, "run_times": {"this_property": ["r²SCAN+rVV10 single point with band energies, 5 runs (10 atoms, 196 k-points, spin-polarised): from 8 s (bands at 59 k-points) to 48 s (bands at 320 k-points) on 16 vCPUs, summing to 1.9 min.", "BoltzTraP2, band interpolation and Boltzmann transport (10 atoms, 10 bands, 190 irreducible k-points): 6 s on 4 vCPUs (AMD EPYC).", "Together these used 32 vCPU-minutes."]}}